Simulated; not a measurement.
{"formula": "CaYRhGa", "space_group": "Amm2", "property": "orbital make-up of the electronic states", "method": {"name": "r²SCAN, with Löwdin's projections of the states", "program": "our DFT code", "known_error": "In our tests on 61 crystals, our DFT code and VASP agreed within 0.05 eV on a centre and 1 point on a share nine times in ten, but another choice of orbitals often changes a share by 10 to 60% of itself, and typically moves a centre by 0.1 eV, or by 0.3 for an early metal's d and 0.7 for a metal's p."}, "notes": ["Our DFT code projects the states on free atoms' orbitals, made orthogonal by Löwdin's method, and our own script averages over energy, so counts and shares are approximate.", "A shell's centre is the mean energy of the middle 80% of its filled states, over all its element's atoms, and its marks are the means around their 10% and 90% points. Its count includes its share of the bonds, so a formally empty shell has one too.", "Energies are from the Fermi level, and states are counted down to −12 eV, or −17 for Y 4d, Ga 4s and Ga 4p. A shell may have gaps between its marks, so its centre is a mean and needn't be a level. Weight in a distant band can pull a mark far out, and the centre too.", "Densities of states are of both spins, and are converged to about 5%, except beside narrow peaks and in dips. Those at the Fermi level are averaged over about 0.1 eV, so beside a steep edge they take in its tail.", "The rest of the states lies in shells that aren't named, such as most elements' outer s, or in no orbital, as between the atoms. Most metals' empty p shells aren't projected on, so their neighbours' counts and shares take in part of that weight.", "The empty d shell of Ca is projected on for the shares, and not for the counts.", "The d shells of Ca and Y are wide enough to take in part of the neighbours' states, so their weight in the filled states and at the Fermi level can be too high."], "values": {"filled_shells": {"Y 4d": {"electrons_per_atom": 1.9, "centre_eV": -1.96, "lower_mark_eV": -4.5, "upper_mark_eV": -0.3}, "Rh 4d": {"electrons_per_atom": 8.5, "centre_eV": -2.34, "lower_mark_eV": -3.2, "upper_mark_eV": -1.4}, "Ga 4s": {"electrons_per_atom": 1.4, "centre_eV": -6.42, "lower_mark_eV": -7.4, "upper_mark_eV": -2.2}, "Ga 4p": {"electrons_per_atom": 2.6, "centre_eV": -2.09, "lower_mark_eV": -3.6, "upper_mark_eV": -0.3}}, "states_at_the_fermi_level_per_eV_per_atom": 0.65, "mean_states_per_eV_per_atom_in_ranges_from_the_fermi_level": {"−1.5 to 0 eV": 0.52, "−0.3 to 0 eV": 0.63, "0 to 0.3 eV": 0.69, "0 to 1.5 eV": 0.78}, "shares_at_the_fermi_level_percent": {"Y 4d": 31, "Ga 4p": 25, "Ca 3d": 16, "Rh 4d": 12, "Ga 4s": 1, "the rest": 15}, "states_at_the_fermi_level_per_eV_per_atom_of_its_element": {"Ca 3d": 0.41, "Y 4d": 0.8, "Rh 4d": 0.32, "Ga 4s": 0.028, "Ga 4p": 0.65}}, "structure": {"cell": {"a": 4.03, "b": 4.103, "c": 11.253}, "sites": [["Ca", "2a", 0, 0, 0], ["Y", "2b", 0.5, 0, 0.2878], ["Rh", "2a", 0, 0, 0.7243], ["Ga", "2b", 0.5, 0, 0.5878]], "relaxed_in": "r²SCAN", "starting_structure": "a calculated one from the Alexandria database"}, "ground_state": {"method": "r²SCAN", "program": "our DFT code", "energy_above_hull_meV_per_atom": 81, "magnetic_order": "none"}, "notes_on_the_results": {"notes": ["Within 1.5 eV of the Fermi level the density of states, per eV and atom and averaged over about 0.1 eV, is highest (0.99) at the upper end of that range. Within 1.5 eV of the Fermi level it is lowest (0.16) at −1.30 eV."]}, "run_times": {"this_property": ["Our DFT code, r²SCAN single point with density of states, 2 runs (4 atoms, 9×9×9 k-mesh, 4,624-point k-mesh for the density of states): 21 to 24 s each on 16 vCPUs (AMD EPYC).", "Of these, the runs added for the analysis of the shells (methods run: r²SCAN) used 5.6 vCPU-minutes.", "Of these, the runs added for the analysis of the Fermi level (methods run: r²SCAN) used 6.4 vCPU-minutes.", "A calculation may also rest on runs that weren't added for it."]}}